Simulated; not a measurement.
{"formula": "Rb4CaCd3Br12", "space_group": "Im-3m", "property": "spin–orbit splittings at the band edges", "method": {"name": "r²SCAN with spin–orbit coupling", "program": "dft", "known_error": "In our tests on 11 semiconductors with no atom heavier than tellurium, r²SCAN's split-off energies were typically 5% under the measured ones (in Carrier and Wei, arXiv:cond-mat/0403409), while its gaps are usually too narrow, and its spin splittings have had only one test against measurement (Sakano et al., arXiv:1205.3005)."}, "notes": ["The bands, and so the gap, were made self-consistent with spin–orbit coupling, with no atom moved.", "The crystal has an inversion, which with time reversal keeps every level twofold, so no band's spins are split.", "The remaining notes are on the crystal's structure and ground state.", "The gap of a halide in r²SCAN+rVV10 is typically 25 to 35% too narrow, by our tests."], "values": {"r²SCAN_gap_without_the_coupling_eV": 2.48, "r²SCAN_gap_with_the_coupling_eV": 2.45, "valence_top_at": "H", "conduction_bottom_at": "Γ", "valence_spin_splitting_meV": 0, "valence_spin_splitting_coefficient_α_eV_Å": 0, "conduction_spin_splitting_meV": 0, "conduction_spin_splitting_coefficient_α_eV_Å": 0}, "structure": {"cell": {"a": 11.002}, "sites": [["Rb", "8c", 0.25, 0.25, 0.25], ["Ca", "2a", 0, 0, 0], ["Cd", "6b", 0, 0.5, 0.5], ["Br", "12d", 0.25, 0, 0.5], ["Br", "12e", 0.2545, 0, 0]], "relaxed_in": "r²SCAN+rVV10", "starting_structure": "a calculated one from the Alexandria database"}, "ground_state": {"method": "r²SCAN+rVV10", "program": "dft", "energy_above_hull_meV_per_atom": 49, "magnetic_order": "none"}, "notes_on_the_results": {"notes": ["Without the coupling, neither edge is a threefold level that lies clear of the other bands, so no split-off energy is given."]}, "run_times": {"this_property": ["r²SCAN single point, 2 runs (20 atoms): 14 s (3×3×3 k-mesh) and 21 s (4×4×4 k-mesh) on 4 vCPUs (Intel Xeon).", "r²SCAN single point with band energies (20 atoms, 3×3×3 k-mesh, bands at 22 k-points): 16 s on 16 vCPUs (Intel Xeon).", "r²SCAN single point with band energies (20 atoms, 3×3×3 k-mesh, bands at 8 k-points): 12 s on 4 vCPUs (Intel Xeon).", "r²SCAN+SOC single point with band energies (20 atoms, 3×3×3 k-mesh, with a search for the band edges over many further k-points): 12 s on 16 vCPUs (Intel Xeon).", "Together these used 11 vCPU-minutes."]}}